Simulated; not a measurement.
{"formula": "CaZrO3", "space_group": "R-3", "property": "spin–orbit splittings at the band edges", "method": {"name": "r²SCAN with spin–orbit coupling", "program": "dft", "known_error": "In our tests on 11 semiconductors with no atom heavier than tellurium, r²SCAN's split-off energies were typically 5% under the measured ones (in Carrier and Wei, arXiv:cond-mat/0403409), while its gaps are usually too narrow, and its spin splittings have had only one test against measurement (Sakano et al., arXiv:1205.3005)."}, "notes": ["The bands, and so the gap, were made self-consistent with spin–orbit coupling, with no atom moved.", "The crystal has an inversion, which with time reversal keeps every level twofold, so no band's spins are split.", "Coordinates of k are in the reciprocal axes of the conventional cell.", "The remaining notes are on the crystal's structure and ground state.", "The gap in r²SCAN is typically 20 to 30% too narrow, by our tests."], "structure": {"cell": {"a": 5.58, "c": 15.2}, "sites": [["Ca", "6c", 0, 0, 0.1387], ["Zr", "6c", 0, 0, 0.3514], ["O", "18f", 0.0214, 0.3903, 0.923]], "relaxed_in": "r²SCAN", "starting_structure": "a calculated one from the Open Quantum Materials Database"}, "values": {"r²SCAN_gap_without_the_coupling_eV": 5.39, "r²SCAN_gap_with_the_coupling_eV": 5.39, "valence_top_at": "near k = (0, 0.42, 0.58)", "conduction_bottom_at": "near k = (0.6, −0.21, 0.31)", "valence_spin_splitting_meV": 0, "valence_spin_splitting_coefficient_α_eV_Å": 0, "conduction_spin_splitting_meV": 0, "conduction_spin_splitting_coefficient_α_eV_Å": 0}, "ground_state": {"method": "r²SCAN", "program": "dft", "energy_above_hull_meV_per_atom": 17, "magnetic_order": "none"}, "notes_on_the_results": {"notes": ["Without the coupling, neither edge is a threefold level that lies clear of the other bands, so no split-off energy is given.", "The remaining notes are on the crystal's structure and ground state.", "The crystal lies 17 meV per atom above another structure of this formula, a measured one (COD 1532747) in space group Pnma."]}, "run_times": {"this_property": ["r²SCAN+SOC single point with band energies (10 atoms, 4×4×4 k-mesh, with a search for the band edges over many further k-points): 5 s on 16 vCPUs (AMD EPYC)."]}}